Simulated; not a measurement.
{"formula": "AgPtO2", "space_group": "P2/m", "property": "point defect", "of": {"defect": "Ag vacancy", "site": ["Ag", "1c", 0, 0, 0.5]}, "method": {"name": "r²SCAN supercell at one k-point, searched from several starting structures in PBEsol, corrected for its size, and set against HSE06's band edges", "program": "VASP 6.6.1, with our DFT code for the band edges and the permittivity, and pydefect 0.10.1 for the correction", "known_error": "This sort of defect wasn't checked systematically, but donors' levels deeper than 0.1 eV were 0.4 eV from measured ones on average, and anion vacancies' 0.6 eV, and localised holes were up to 0.8 eV too deep; formation energies were 0.5 eV off for Schottky and Frenkel pairs, nearly all in halides, and a like calculation of neutral oxygen vacancies was 0.8 eV off."}, "notes": ["Charges from +3 to −1 were calculated, in a supercell of 72 atoms whose images lie 10.8 Å apart. There, at one mean-value k-point, away from Γ, VASP relaxed twelve defect structures with PBEsol, and then, with r²SCAN, the best at each charge that the defect held. A relaxation stops, often at its first step in the second functional, once it is predicted to gain under 4 meV more in the first or 8 meV in the second, and that gain is counted. One that runs out of steps may have up to 50 meV left. The size correction (after Kumagai and Oba) uses a static permittivity of 12.5 to 16.0 by axis. Of two sites it is on the one that is lowest at a charge of +1, by 0.13 eV in PBEsol. Its other charges were started only there, and on another site its levels may differ.", "The remaining notes are on the crystal's structure and ground state.", "r²SCAN puts Cu's and Ag's filled d levels too high, so such a compound's gap is typically 0.8 to 1.5 eV too narrow, and can close."], "caution": "Some of these results are doubtful; see the notes after them.", "values": {"host_band_gap_eV": 1.66, "stable_charges": [0, -1], "further_charges_may_be_stable": true, "transition_levels": [{"charges": "0/-1", "above_valence_band_eV": 0.29, "below_conduction_band_eV": 1.37}], "formation_energy_with_fermi_level_at_valence_band_top_eV": {"0": 0.97, "-1": 1.26}, "formation_energy_with_fermi_level_in_mid_gap_eV": 0.43, "growth_for_these_energies": {"chemical_potentials_from_elements_at_0_K_eV": {"Ag": 0.0}, "in_equilibrium_with": ["the phases into which the crystal would decompose, in its place", "elemental Ag", "solid AgPt₃O₆ from Alexandria", "solid PtAg₇ from Alexandria"]}, "unpaired_electrons": {"0": 1, "-1": 0}}, "structure": {"cell": {"a": 6.244, "b": 3.091, "c": 6.358, "beta": 117.71}, "sites": [["Ag", "1a", 0, 0, 0], ["Ag", "1c", 0, 0, 0.5], ["Pt", "1d", 0.5, 0, 0], ["Pt", "1h", 0.5, 0.5, 0.5], ["O", "2m", 0.2666, 0, 0.3667], ["O", "2n", 0.4119, 0.5, 0.769]], "relaxed_in": "r²SCAN", "starting_structure": "a calculated one from the Materials Project"}, "ground_state": {"method": "r²SCAN", "program": "our DFT code", "energy_above_hull_meV_per_atom": 23, "magnetic_order": "none"}, "notes_on_the_results": {"notes": ["Aligned by the mean electrostatic potential, HSE06's valence-band top lies 0.74 eV below r²SCAN's, and its conduction-band bottom 0.33 eV above r²SCAN's, whose gap is 0.59 eV with the supercell's settings. These values leave out spin–orbit coupling, which hardly changes the ground state's gap. Unless it is said below, a deep level stays put while those edges move, so its depth changes by that edge's shift.", "At the level (0/−1) the hole is localised on and around one Pt (one with 4 O neighbours). Its energy is taken from the orbital that it empties, in the distorted cell with that orbital filled, since r²SCAN would spread it out, and moves with the valence-band top from r²SCAN to HSE06. In our tests holes that spread this far over their neighbours came out 0.2 to 0.3 eV too deep in a cell of the usual size. So this acceptor may really be shallow. It isn't known whether the defect can turn positive, since no starting structure put a second hole into the first one's distortion.", "At a charge of −1, its 2 nearest O (at first 2.19 Å away) move about 0.05 Å inwards. At a charge of 0 the defect has the localised hole. 29% of its orbital is on one Pt, with 23% in all on two O and 20% in all on two more Pt nearby. The first Pt's 4 bonds to O, of 2.02 Å, shorten by between 0.00 and 0.06 Å.", "By these energies the crystal can't form from O₂ at 1000 K and 1 bar (−1.10 eV for O), so, of the growths that its competing phases allow, the one that needs the least of that gas is taken, whether or not it is the best. These energies put the crystal 23 meV per atom above its competing phases of other formulas, which is within the functional's error, so it is taken as level with them, which narrows the chemical potentials' range or fixes them.", "The following capture's numbers are only for information, and aren't settled, since the carrier is loosely trapped, and in GaN such a one's emission came out 0.8 eV too low. At a charge of 0 the defect can capture an electron from the conduction-band bottom, which frees 1.37 eV. The atoms then move, by 2.2 amu^½ Å in mass-weighted distance, and give 0.26 eV to phonons, so the emission peaks at 1.11 eV. Of that relaxation, 0.07 eV is the correction for the cell's size, mostly for the ions' polarisation beyond it. The motion and its forces are only those within the cell. By the forces that set off that motion, the phonons' mean energy is 46 meV, and so the Huang–Rhys factor is 5.6. That makes the band 0.25 eV wide at half its height in the cold, and 0.30 eV at 300 K. The two states' parabolas cross 1.2 eV up, which is the classical barrier to capture without light. Any error in HSE06's gap passes into these energies.", "With the Fermi level less than 0.40 eV below the conduction-band bottom its energy is below zero, so it would form until it had pushed the Fermi level back.", "The remaining notes are on the crystal's structure and ground state.", "Learned potentials relaxed some other structures of this formula and put them higher, and DFT didn't calculate them, so one may still be lower."]}, "run_times": {"this_property": ["Our DFT code, r²SCAN single point (8 atoms, 96 k-points): 9 s on 4 vCPUs (Intel Xeon Platinum 8488C).", "Our DFT code, HSE06 single point with band energies (8 atoms, 150 k-points, bands at 5 k-points): 88 s on 16 vCPUs (AMD EPYC).", "Our DFT code, r²SCAN single point with band energies (8 atoms, 192 k-points, bands at 4 k-points): 9 s on 4 vCPUs (Intel Xeon).", "Our DFT code, r²SCAN DFPT Γ-point phonons, permittivity and Born charges with their ground state (8 atoms, 200 k-points, further k-points of its own for the field's response): 5 s on one H100 GPU.", "pydefect, finite-size charge corrections, 15 runs: 2 to 3 s each on 4 vCPUs (AMD EPYC), summing to 31 s.", "Its runs, timed or not, include those on the perfect crystal, and any on an element, but not those behind its hull of competing phases."]}}